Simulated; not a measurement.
{"formula": "La3MgCu3", "space_group": "Cmcm", "property": "optical response and colour of a metal", "method": {"name": "r²SCAN", "program": "dft", "known_error": "In our tests on 21 metals, its reflectance near 633 nm missed the measured one by 4 percentage points in the median, but by 19 to 28 in copper, TiN and AuAl₂, and in an earlier test by 38 in VN."}, "notes": ["The spectrum is that of independent particles, without local fields or spin–orbit coupling. The free electrons' damping isn't calculated, but taken as 0.1 eV. The transitions between bands are smeared by 0.1 eV, and their lifetimes, which would smooth peaks and dips, are left out.", "A reflectance is a flat surface's at normal incidence, and the colour is that of its mirror reflection in daylight. They and ε are means over polarisations. The film is free-standing and has that mean ε, and the sunlight is AM1.5G. The sphere is far smaller than the wavelength, and a value for a range is a mean over photon energy. The dip is the lowest clear local minimum from 390 to 750 nm, and its place is only rough.", "r²SCAN puts the filled d bands of Cu too high, so any transitions from them begin too low, in a true metal by some tenths of an eV. r²SCAN misplaces the f levels of La, so the transitions from or to them are unreliable.", "The lowest plasmon is taken as the first energy at which ε₁ rises through zero with an ε₂ under 2, or under 5 if that zero is sharp. The strongest peak of energy loss can lie far higher. Over 8 eV ε₁ often grazes zero, so the plasmon can be many eV wide, and another zero could have counted. Its energy hasn't been tested against measurement."], "values": {"unscreened_plasma_energy_of_free_electrons_eV": 2.82, "least_unscreened_plasma_energy_over_polarisations_eV": 2.66, "polarisation_of_plasmon_and_onset": "along a", "lowest_plasmon_eV": 11.51, "interband_onset_eV": null, "reflectance_percent": {"450 nm": 53, "550 nm": 63, "633 nm": 68, "650 nm": 68}, "permittivity_at_633_nm": {"ε1": -12, "ε2": 17}, "dip_in_reflectance": {"wavelength_nm": 390, "reflectance_percent": 41}, "interband_ε2": {"0.5 eV": 85, "0.75 eV": 59, "1 eV": 50, "1.25 eV": 39, "1.5 eV": 27, "2 eV": 16, "3 eV": 7.3, "5 eV": 5.2}, "plasmonic_quality_−ε1/ε2_at_633_nm": 0.67, "colour_CIELAB": {"L*": 84, "a*": -1, "b*": 9, "C*": 9}, "sunlight_absorbed_by_an_opaque_piece_percent": 34, "daylight_through_a_10_nm_film_percent": 30, "width_of_hyperbolic_range_eV": 0.0, "absorption_of_a_small_sphere_in_water_um2_per_um3": {"400 to 700 nm": 25, "700 to 1350 nm": 4.1}, "mean_interband_ε2_from_800_to_2500_nm": 50}, "structure": {"cell": {"a": 4.664, "b": 10.118, "c": 14.338}, "sites": [["La", "4c", 0, 0.0266, 0.25], ["La", "8f", 0, 0.3089, 0.1046], ["Mg", "4a", 0, 0, 0], ["Cu", "4c", 0, 0.7289, 0.25], ["Cu", "8f", 0, 0.3961, 0.5996]], "relaxed_in": "r²SCAN", "starting_structure": "a calculated one from the Alexandria database"}, "ground_state": {"method": "r²SCAN", "program": "dft", "energy_above_hull_meV_per_atom": 36, "magnetic_order": "none"}, "notes_on_the_results": {"notes": ["The free electrons' plasma energy is 2.82 eV (3.1 along a, 2.7 along b and 2.7 along c). The plasmon is given for light polarised along a, where the crystal conducts best. That polarisation's ε₁ first rises through zero at 3.06 eV, but with an ε₂ of 5.8 that is too damped to count as a plasmon. The lowest zero that is sharp, or has little loss, is the plasmon at 11.51 eV.", "Up to 8 eV, the mean ε₂ of the transitions between bands has a local peak of 9.1 at 3.5 eV. For light polarised along a, the ε₂ of the transitions between bands is already over 1 at 0.3 eV, the lowest energy that is looked at, so no onset is given. A clear window, in which it stays under 1 just above the plasmon, is looked for only where the plasmon lies under 5 eV.", "At 633 nm, depending on the polarisation, it reflects 66% along a, 68% along b and 68% along c, a contrast of 2 points.", "The absorption of a small sphere of it in water has no strong, clear peak between 0.5 and 5 eV, but rises to 100 μm² per μm³ by 5 eV. The sphere's plasmon needs ε₁ near −3.5 and a small ε₂.", "From 3.07 eV to 3.49 eV, ε₁ is negative for one polarisation and positive for another, and that is the widest of several such stretches. But to count as hyperbolic it has to be larger in size than ε₂ in both, and no such range is 0.05 eV wide. Within that stretch it comes nearest at 3.20 eV, where ε is 0.94 + 6.8i along a, −1.6 + 9.7i along b and −2.5 + 7.6i along c."]}, "run_times": {"this_property": ["r²SCAN single point with independent-particle optics (14 atoms, 225 k-points, 268 bands, k·p interpolation between the k-points): 1.9 min on 16 vCPUs (AMD EPYC)."]}}